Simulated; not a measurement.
{"material": "amorphous B₀.₈Sc₀.₂O₁.₅ on 4H-SiC", "family": "amorphous insulators on GaN and silicon carbide", "design": {"channel": "4H-SiC", "host": "B", "guest": "Sc", "share": 0.2, "nitrogen": 0}, "what": "band alignment of amorphous B₀.₈Sc₀.₂O₁.₅ on 4H-SiC(0001)", "method": "The line-up is the mean of 10 stacks in r²SCAN, and the insulator's edges are the median of 6 vibrating cells in dielectric-dependent PBE0. All were quenched with the learned potential PET-MAD. The channel's edges are HSE06's, with spin–orbit coupling. The code is our DFT code, but for the channel's lattice and spin–orbit shift and the permittivity, which are VASP's. The interfaces are abrupt, with no interlayer. A stack has a gap if r²SCAN gives it over 0.3 eV at its one k-point. The others are averaged in, and the barriers are unsound if they are the majority. The optical permittivity is from r²SCAN in VASP.", "check_against_measurements": {"summary": "Barriers for holes were compared with 18 photoemission values from three groups, mostly of simple oxides on GaN. A change of insulator within one group's values was 0.63 eV off, against 1.03 eV for predicting no change, but among the metal oxides alone it was hardly better than predicting no change. Barriers for electrons failed the same check (1.6 eV off, no better than no change), and oxynitrides, the interface's own dipole and the other properties are unchecked.", "properties": {"barrier for holes": {"bar": "missed, with an error in a change of 0.63 eV, where 0.5 was allowed and predicting no change gives 1.03", "least_change_taken_as_resolved": "0.65 eV"}}, "failed": {"barrier for electrons": "an error in a change of 1.63 eV, against a bar of 0.50 and 1.60 for predicting no change"}}, "known_limit": "Against 12 measured cases on GaN and SiC, ten of this method's conduction edges were within about 0.8 eV, as often high as low. MgO's was about 3 eV too low, and that of an oxide of Al and Ti 1.5 eV too high. So a change in the barrier for electrons between insulators was no better than predicting none.", "caveats": ["By our own rule, a cell is partly crystallised if its cations' strongest Bragg peak is over half a perfect crystal's. Glassy ones have 0.15 to 0.4 of it, and some lie between.", "The hybrid's gaps of these glasses can miss those of real films by about 2 eV either way. Silica's is 9.9 eV against a measured 8.9 (Afanas'ev and Stesmans, 2000), and MgO's barriers on GaN are 2.3 eV for holes and 0.1 for electrons, against a measured 1.2 and 2.8 (Supardan and colleagues, 2019)."], "percent_of_stacks_with_a_gap": 100.0, "channel_gap_ev": 3.137, "values": {"electron_barrier_ev": 2.862, "hole_barrier_ev": 2.785, "insulator_gap_ev": 8.784, "density_g_cm3": 2.054, "optical_permittivity": 2.388}, "standard_errors_of_sampling": {"electron_barrier_ev": 0.23, "hole_barrier_ev": 0.256, "insulator_gap_ev": 0.13, "density_g_cm3": 0.022, "optical_permittivity": 0.021}, "partly_crystallised_but_counted_with_the_rest": {"stacks": "0 of 10", "cells_of_the_glass": "0 of 6"}, "definitions": "The barrier for holes is the channel's valence edge less the insulator's, and that for electrons is the insulator's conduction edge less the channel's. By our own rule, the glass's valence edge passes over one filled level for every 20 anions, which in oxides usually puts it 0.2 to 0.7 eV under the highest, and with nitrogen can put it further. Its conduction edge passes over up to as many empty levels that are spread over fewer than ten atoms.", "run_times": ["r²SCAN and HSE06 on the channel's crystal in our DFT code (8 atoms): 8 s on 16 vCPUs (Intel Xeon).", "melt, quench and vibrations of the glass with PET-MAD, 6 runs (125 atoms): 2,431 to 2,560 s each on 4 vCPUs (AMD EPYC).", "r²SCAN relaxation of the glass in our DFT code, 6 runs (125 atoms): 290 to 943 s each on 16 vCPUs (AMD EPYC).", "levels of the glass in our DFT code, once with HSE06 and twice with dielectric-dependent PBE0, 6 runs (125 atoms): 259 to 428 s each on 16 vCPUs (AMD EPYC, Intel Xeon).", "melt and quench of the insulator on the channel with PET-MAD, 10 runs (295 atoms): 760 to 7,579 s each on 16 vCPUs (AMD EPYC, Intel Xeon).", "r²SCAN relaxation of the stack in our DFT code, 10 runs (391 atoms): 190 to 588 s each on 16 vCPUs (AMD EPYC, Intel Xeon)."]}